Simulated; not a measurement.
{"formula": "Ce6Os2Pb", "space_group": "C2/m", "property": "magnetic ground state among collinear orders", "method": {"name": "r²SCAN", "program": "dft", "known_error": "On compounds of Ce, Yb and the actinides in our tests, it told rightly whether a magnet has a net moment or is an antiferromagnet in 29 of 41, and gave moments to 30 of 43 that have no magnetic order. Its competing phases and elements may have used any of our builds. Put on one zero, their energies agreed within 0.13 meV per atom in nine of ten, but about one magnetic run in fifty ended in another state."}, "notes": ["The moments are spins alone, and a site's is that within a sphere whose radius is about 0.4 of its atom's shortest bond.", "A label such as Ce1 counts that element's sites, in the structure's order.", "The values with spin–orbit coupling rest on a further run, with no atom moved and the spins started along c. All the others leave it out. A small change in Ce's spin doesn't show that the coupling matters little.", "The polarisation is averaged over about 0.1 eV.", "r²SCAN leaves the 4f electron of trivalent Ce at the Fermi level, which can make an insulator a metal. A partly filled 4f shell has several states in r²SCAN, and a calculation can end in one that is up to 0.1 eV per atom above the lowest.", "r²SCAN can give a metal moments that are too large, or that the real one lacks, and can choose the wrong order.", "The moment on Ce is the spin alone, without the orbital moment, which opposes the spin and is usually larger."], "caution": "Some of these results are doubtful; see the notes after them.", "structure": {"cell": {"a": 10.565, "b": 4.919, "c": 9.006, "beta": 93.94}, "sites": [["Ce", "4i", 0.0625, 0, 0.3714], ["Ce", "4i", 0.2964, 0, 0.8854], ["Ce", "4i", 0.3971, 0, 0.3322], ["Os", "4i", 0.2655, 0, 0.6134], ["Pb", "2a", 0, 0, 0]], "relaxed_in": "r²SCAN", "starting_structure": "a calculated one from the Alexandria database"}, "values": {"magnetic_order": "ferromagnetic", "kind_of_order_is_decided_in_this_method": false, "net_moment_μB_per_formula_unit": 4.16, "magnetisation_T": 0.21, "site_moments_μB": {"Ce1": 0.21, "Ce2": 0.71, "Ce3": 0.76, "Os": -0.12, "Pb": -0.05}, "spin_polarisation_at_fermi_level_percent": 49, "with_spin_orbit": {"sizes_of_spin_moments_μB": {"Ce": {"from": 0.18, "to": 0.72}}, "net_spin_moment_μB_per_formula_unit": 3.93}, "without_it_on_the_same_k_points": {"sizes_of_spin_moments_μB": {"Ce": {"from": 0.2, "to": 0.74}}, "net_spin_moment_μB_per_formula_unit": 4.01}, "list_of_orders": [{"order": "spins opposed in all of the Ce1–Ce1 pairs at 2.74 Å, none of the Ce1–Ce3 pairs at 3.58 Å, all of the Ce3–Ce3 pairs at 3.60 Å, none of the Ce2–Ce3 pairs at 3.68 Å and none of the Ce3–Ce3 pairs at 6.52 Å", "energy_meV_per_magnetic_atom": -5.0}, {"order": "spins opposed in none of the Ce1–Ce3 pairs at 3.58 Å, all of the Ce3–Ce3 pairs at 3.60 Å, half of the Ce2–Ce3 pairs at 3.68 Å and all of the Ce3–Ce3 pairs at 6.52 Å (0.4 to 0.7 μB on only 5/6 of the Ce)", "energy_meV_per_magnetic_atom": -4.6}, {"order": "spins opposed in none of the Ce1–Ce1 pairs at 2.74 Å, none of the Ce1–Ce3 pairs at 3.58 Å, none of the Ce3–Ce3 pairs at 3.60 Å, all of the Ce2–Ce3 pairs at 3.68 Å and none of the Ce3–Ce3 pairs at 6.52 Å", "energy_meV_per_magnetic_atom": -2.2}, {"order": "parallel spins", "energy_meV_per_magnetic_atom": 0}]}, "ground_state": {"method": "r²SCAN", "program": "dft", "energy_above_hull_meV_per_atom": 20}, "notes_on_the_results": {"notes": ["By their coarse meshes of k-points, the list's energies can be several meV off.", "The magnetic order is undecided, since the lowest states are too close to rank with confidence. One of them has a net moment of 0.8 μB per formula unit, and the values are for another.", "This is the lowest state found from 27 collinear starts. The list's distances and energies, per magnetic atom, are from rougher runs with fewer k-points, on the structure relaxed from parallel spins. With the two compared states relaxed and with the full k-points, the best other state (spins opposed in none of the Ce1–Ce3 pairs at 3.58 Å, all of Ce3–Ce3 at 3.60 Å, half of Ce2–Ce3 at 3.68 Å and none of Ce3–Ce3 at 6.52 Å) lies 0.8 meV per magnetic atom higher. The list leaves out further states, from −0.6 up. The atoms that count as magnetic here are 2/3 of the Ce.", "The best other state has relaxed into a structure that differs from the ground state's by a strain of up to 0.8% and shifts of up to 0.10 Å. A start with parallel spins that is relaxed from there reaches no clearly lower form."]}}